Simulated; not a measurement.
{"formula": "KGdGeSe4", "space_group": "P2_1", "property": "refractive index and optical absorption", "method": {"name": "r²SCAN+rVV10 by independent particles, moved to HSE06's gap, without excitons, local fields, phonons or spin–orbit coupling", "program": "dft", "known_error": "We have no test on magnets, and in our tests on 54 other crystals with direct gaps over 1.2 eV, it missed the refractive index measured below the gap by 3% on average."}, "notes": ["In a magnet one shift for all transitions is crude, and those within an ion's own shell, which colour many such crystals, are missing. r²SCAN+rVV10 misplaces the f levels of Gd, so the transitions from or to them are unreliable.", "The onsets share the error of HSE06's gap. In our tests on 150 semiconductors to which it gave 1 to 4 eV, HSE06 missed the measured gap by 0.3 eV on average, and was up to about 1 eV too narrow in ionic ones.", "Coordinates of k are in the reciprocal axes of the conventional cell.", "The remaining notes are on the crystal's structure and ground state.", "The gap in r²SCAN+rVV10 is typically 20 to 30% too narrow, by our tests.", "r²SCAN+rVV10 can choose the wrong magnetic order, or give one to a crystal that really has none."], "caution": "The crystal's structure or ground state is in some doubt; see the notes after the results.", "structure": {"cell": {"a": 6.752, "b": 6.983, "c": 8.825, "beta": 107.96}, "sites": [["K", "2a", 0.2509, 0, 0.4398], ["Gd", "2a", 0.2685, 0.994, 0.9465], ["Ge", "2a", 0.2802, 0.529, 0.1784], ["Se", "2a", 0.0658, 0.5943, 0.9183], ["Se", "2a", 0.0787, 0.533, 0.349], ["Se", "2a", 0.4638, 0.2709, 0.7723], ["Se", "2a", 0.4904, 0.2536, 0.2118]], "relaxed_in": "r²SCAN+rVV10", "starting_structure": "a calculated one from the Open Quantum Materials Database"}, "values": {"refractive_index_at_long_wavelengths": 2.41, "electronic_permittivity": 5.81, "refractive_index_at_589_nm": 2.59, "refractive_index_at_589_nm_by_polarisation": {"perpendicular to the ab plane": 2.46, "along b": 2.64, "along a": 2.66}, "birefringence_at_long_wavelengths": 0.143, "birefringence_at_589_nm": 0.202, "abbe_number": null, "onset_of_direct_absorption_at_1_per_μm_eV": 2.75, "onset_above_band_gap_eV": 0.19, "onset_of_direct_absorption_at_10_per_μm_eV": 3.14, "direct_absorption_at_589_nm_per_μm": 0, "efficiency_of_an_ideal_solar_cell_0.5_μm_thick_by_direct_absorption_percent": 8.4}, "ground_state": {"method": "r²SCAN+rVV10", "program": "dft", "energy_above_hull_meV_per_atom": 0, "magnetic_order": "antiferromagnetic", "kind_of_order_is_decided_in_this_method": false}, "notes_on_the_results": {"notes": ["Every transition is moved up by 0.55 eV, which makes the least direct gap 2.59 eV, as in HSE06. The band gap in HSE06 is 2.56 eV, and without phonons nothing is absorbed between the two.", "The transition across r²SCAN+rVV10's least direct gap, at a point near k = (0.03, 0, −0.11), is weak: its Kane energy 2|p|²/m is 0.13 eV, as a mean over polarisations. The first transition at that point whose mean Kane energy is 1 eV or more lies 0.32 eV higher.", "Some polarisation reaches 1 per μm at 2.73 eV, and at 3.02 eV all of them do, a spread of 0.29 eV. The first polarisation lies along b and the last perpendicular to the ab plane, 90° apart.", "Up to 10 eV, the mean ε₂, smoothed by 0.1 eV, has a peak of 9.8 at 6.6 eV.", "The mean index rises by 0.1947 from 656 to 486 nm, for an Abbe number of 8.2, which doesn't count, since the crystal absorbs at or near those wavelengths.", "Sunlight (AM1.5G) offers 5.4 mA/cm² above the band gap of 2.56 eV, of which a film 500 nm thick on a mirror, with no reflection at its front, absorbs 4.0. With only the radiative loss of a perfect absorber with that gap, a film's efficiency would be 8.4%.", "The remaining notes are on the crystal's structure and ground state.", "The magnetic order is undecided, since the lowest states are too close to rank with confidence.", "The gap depends on the order: in r²SCAN+rVV10 and on the same k-points, another state, with a net moment of 7.0 μB per formula unit, has a gap that is 0.05 eV narrower."]}, "run_times": {"this_property": ["HSE06 single point with band energies (14 atoms, 3×3×3 k-mesh, bands at 11 k-points, spin-polarised): 3.5 min on 16 vCPUs (Intel Xeon).", "r²SCAN+rVV10 single point with independent-particle optics (14 atoms, 96 k-points, 48-point k-mesh for the optics, 200 bands, k·p interpolation between the k-points, spin-polarised): 2.1 min on 16 vCPUs (Intel Xeon).", "r²SCAN+rVV10 single point with independent-particle optics (14 atoms, 96 k-points, 1 k-point for the optics, 50 empty bands, spin-polarised): 3.7 min on 16 vCPUs (Intel Xeon).", "Together these used 2.5 vCPU-hours."]}}